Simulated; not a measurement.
{"material": "amorphous Sn₈₀In₁₄Si₆ oxide", "nominal_atomic_percent": {"In": 4.78, "O": 65.87, "Si": 2.05, "Sn": 27.3}, "how_its_cells_were_made": "The learned potential PET-MAD-S 1.6 cooled 6 melts of about 100 atoms (starting temperature 3500 to 3700 K) at 77 to 81 K/ps, with its pressure corrected to DFT's, to 45% of their starting temperature, and then to 300 K in a few ps. VASP, in r²SCAN+rVV10 without spin, then relaxed each glass's atoms and volume at 0 K. Springs kept the hot anions from pairing. So fast a quench leaves more disorder than a real glass has, and the composition may really crystallise or unmix.", "cell": "Number 3 of 6. One cell's values scatter about the glass's.", "atoms_in_the_cell": {"In": 4, "O": 66, "Si": 2, "Sn": 28}, "structure": {"method": "A learned potential's quench, last relaxed in r²SCAN+rVV10 by our DFT code.", "cubic_cell_side_angstrom": 10.819, "positions_angstrom": {"In": [[0.9, 10.37, 9.45], [6.31, 10.42, 5.42], [5.21, 5.1, 7.39], [7.45, 6.89, 5.41]], "O": [[3.33, 1.0, 2.46], [2.96, 10.6, 10.16], [5.85, 3.21, 6.74], [6.29, 4.41, 1.32], [9.84, 10.3, 7.99], [8.06, 8.6, 6.81], [8.77, 0.25, 10.62], [4.43, 0.77, 5.64], [1.52, 0.72, 4.56], [10.6, 4.73, 8.15], [4.36, 8.92, 1.18], [4.42, 1.67, 8.65], [7.62, 10.04, 1.61], [4.43, 9.2, 8.27], [9.65, 7.08, 8.6], [4.06, 6.02, 0.87], [7.8, 1.79, 1.77], [10.66, 9.65, 5.62], [1.57, 5.09, 0.88], [5.51, 5.55, 5.1], [5.72, 8.35, 6.0], [10.02, 0.02, 2.92], [7.34, 0.91, 6.84], [1.98, 3.59, 9.07], [4.83, 4.9, 9.47], [8.41, 4.71, 6.4], [4.92, 3.0, 3.26], [10.03, 3.11, 0.05], [7.44, 8.47, 3.91], [10.08, 1.94, 5.46], [2.37, 3.39, 3.19], [3.58, 3.02, 0.82], [3.14, 8.89, 5.42], [10.24, 8.84, 10.39], [7.72, 5.77, 3.69], [9.68, 7.38, 5.19], [7.59, 2.95, 4.34], [6.88, 6.37, 7.52], [10.58, 5.76, 3.05], [0.93, 4.63, 5.54], [2.49, 6.61, 3.87], [1.09, 8.45, 8.59], [5.22, 10.12, 3.66], [6.09, 7.65, 9.8], [6.71, 10.18, 8.85], [0.77, 0.07, 0.71], [0.51, 1.31, 8.46], [1.8, 8.07, 0.72], [1.87, 2.29, 6.45], [3.67, 6.75, 6.97], [10.59, 2.83, 3.02], [1.09, 7.04, 6.56], [7.14, 1.87, 10.17], [2.04, 10.44, 7.38], [5.69, 0.24, 0.47], [2.39, 9.29, 2.94], [7.65, 4.93, 9.86], [10.0, 6.09, 0.44], [4.9, 7.34, 3.17], [3.42, 4.22, 6.84], [8.77, 4.4, 1.86], [7.06, 7.2, 1.36], [8.91, 2.56, 8.2], [8.08, 0.15, 4.49], [2.07, 6.15, 9.25], [9.77, 8.29, 2.45]], "Si": [[3.58, 2.66, 2.38], [7.28, 0.61, 0.64]], "Sn": [[8.28, 0.63, 8.64], [3.91, 2.25, 6.89], [10.07, 8.41, 7.18], [2.65, 10.25, 1.23], [0.54, 7.15, 10.24], [7.87, 3.42, 0.38], [0.57, 0.59, 6.46], [10.79, 4.31, 1.6], [8.81, 6.5, 2.12], [9.25, 9.34, 4.16], [8.97, 1.68, 3.51], [0.04, 3.03, 9.09], [3.16, 7.4, 2.02], [9.83, 9.9, 1.15], [6.31, 4.37, 3.45], [6.34, 8.34, 8.01], [4.83, 10.8, 9.51], [1.11, 2.79, 4.6], [4.21, 7.18, 5.03], [7.81, 2.81, 6.38], [1.75, 5.17, 7.47], [6.1, 8.86, 2.31], [8.65, 5.44, 8.22], [0.63, 6.41, 4.68], [2.72, 8.56, 7.38], [5.94, 6.02, 0.02], [3.29, 10.59, 4.25], [3.08, 4.59, 10.49]]}}, "density": {"method": "The volume that VASP's r²SCAN+rVV10 gave after the learned potential's quench.", "known_error": "It was 4% from the measured density (root mean square) in 45 oxide glasses and dense films.", "g_per_cm3": 6.42}, "thermal_conductivity": {"method": "Calculated by the harmonic theory of Allen and Feldman, in r²SCAN+rVV10 without spin, by our plane-wave PAW DFT code. That relaxed the cell's atoms again at its volume, to 0.003 eV/Å, and found its force constants by perturbation theory, at 500 eV and Γ. They were interpolated to 4×4×4 wavevectors, with the long-ranged forces of the Born charges. A mode's diffusivity sums its couplings to the others by the heat flux, and we gave that sum's delta function a Gaussian's standard deviation of 1.1 meV, which is four spacings of the lower half of the modes. The modes have Bose–Einstein statistics, and the structure is frozen at every temperature. Anharmonicity, the long free paths of sound waves, any electrons' heat and a film's interfaces are left out.", "known_error": "It usually reads low, and it failed its check on films. For about 55 bulk oxide glasses at room temperature, it gave a median 0.8 of the measured value, and 0.65 to 1.1 for eight in ten. About a quarter of those were measured as diffusivities, which we multiplied by our own heat capacities. For 19 oxide and nitride films the median was 0.8 too, but that range was 0.5 to 1.6, and it predicted the changes between one laboratory's films no better than assuming none. In–Zn and In–Ga–Zn oxides read 0.45 to 0.75, and no oxide of Hf or Zr could be checked. Other temperatures are nearly unchecked, and the cold values can be much lower still, as Si₃N₄'s was at 100 K.", "at_300_k_w_per_m_k": 0.783, "along_x_y_and_z_at_300_k_w_per_m_k": [0.772, 0.761, 0.816], "by_temperature_w_per_m_k": {"100 K": 0.422, "150 K": 0.563, "200 K": 0.663, "250 K": 0.733, "300 K": 0.783, "400 K": 0.845, "500 K": 0.879, "600 K": 0.899}}, "dielectric_response": {"method": "Perturbation theory in r²SCAN+rVV10 by our DFT code, on a shifted 2×2×2 mesh, with the ions' part from the harmonic modes at Γ. One soft mode can dominate that part in a cell.", "known_error": "These weren't themselves checked against measurements. In 356 oxide cells both constants were a median 2% above those of a method in VASP, whose static constant erred by about 25% against measured oxides. That one was 1.6 to 1.8 times too high for five of nine films with much La or Zr, and only 0.4 to 0.6 of the four highest measured constants, those of Nb₂O₅, SrTa₂O₆, LaLuO₃ and a bismuth borate.", "electronic_dielectric_constant": 4.23, "static_dielectric_constant": 14.8, "mean_born_charges_e": {"In": 3.4, "O": -2.08, "Si": 3.61, "Sn": 4.15}}, "run_times": ["r²SCAN+rVV10 relaxation, perturbation theory with a field and Allen–Feldman sums in our DFT code (100 atoms): 718 s on 16 vCPUs (AMD EPYC)."]}